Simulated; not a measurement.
{"property": "binding energies and charge levels of a defect pair", "host": "β-Si₃N₄", "formula": "Si3N4", "space_group": "P6_3/m", "defect": "Si on a site of N next to an interstitial O", "symbol": "Si_N–O_i", "method": "The defects' values and the gaps are calculated by DFT, and not measured. The main ones are the hybrid HSE06's, with PBE0's and r²SCAN's beside them where those were obtained. The program is the DFT code, a plane-wave PAW code, at 420 eV, with one mean-value k-point in each supercell. In every functional the cell is held at r²SCAN's lattice, and the host's sites and the distances between them are r²SCAN's. At each charge r²SCAN relaxed many starts in the small cell (sites, bonds made or broken, spins and random moves), and the best of those in the main cell. HSE06 then relaxed the best few at the charges that might be stable, with further starts where a carrier might settle on one atom. PBE0, whose gap is wider, relaxed HSE06's lowest states again. Charged cells have Kumagai and Oba's correction (Phys. Rev. B 89, 195205), by our own code, with the static permittivity. Band edges are the perfect crystal's in the same functional, a hybrid's from a coarse mesh plus r²SCAN's change to a fine one, and they aren't shifted to the measured gap. As a check of the size, r²SCAN's lowest structures were relaxed again in the large cell. There is no spin–orbit coupling, dispersion term or vibrational energy. Each run's spin is collinear and fixed. Open shells with no net spin were tried only on dangling bonds in a covalent crystal, or where some moments had turned over by themselves. Holes on separate anions were mostly tried only with parallel spins, so their net spin is undecided.", "known_error": "Against 60 measured levels of pairs, most of them in Si and none a deep one in an oxide, this method's HSE06 missed by 0.09 eV on average and by at most 0.42, so close levels or spins may be in the wrong order, and 14 of the 60 came out metastable or at or beyond a band's edge. Against 18 measured binding energies HSE06 missed by 0.21 eV on average and by at most 0.74, nearly always binding too strongly. Other functionals' values weren't checked against measurements. Levels in wide-gap oxides and nitrides are probably less sure, since they move with the share of exact exchange. The large cell moved about 95% of r²SCAN's levels and bindings by 0.09 eV or less, though it tends to move a layered host's further. Searching 61 defects again, with three times the random moves, found a lower state in HSE06 for 5 of them, by 0.2 to 0.5 eV, and at 7 of 183 stable charges.", "definitions": "The two parts are nearest neighbours of their kinds of site, and an interstitial lies beside its partner or on an atom beside it. A binding energy is the separate parts' energy less the pair's, so it's positive where they attract. At a fixed charge the parts share it in the cheapest way that their counted states allow, which may leave a hole (h⁺) or an electron (e⁻) to the crystal. At a given Fermi level each has its own stable charge, and electrons come and go at that level. A neutral defect is the lowest of its neutral state and its charged ones with their carriers given to the crystal, at the band's edge or self-trapped. Each charge has the lowest sites, shape and spin that were found for it, so a level may join states on unlike sites. Levels are thermodynamic. Stable charges, structures and unlabelled values are HSE06's. A level at or just beyond an edge is of a localised state, and may lie inside the real gap, above all where HSE06's is too narrow. Another functional's values are for the same charges, from its own valence band, and may lie outside its own gap. They're left out where no such state was obtained in it, or its lowest isn't counted. A state isn't counted if a carrier has over 30% of its weight spread on the far half of the atoms, so shallow, hydrogen-like levels are missing, and such a donor or acceptor shows as charged across the gap. Nor is one in which the host breaks down at an extreme charge, by joining its anions with more holes than the parts bring or by further atoms leaving their sites, though most that have a milder charge's shape do count, as do most pairs with v_O at +2. Such states weren't searched in full. A state's energy is its cell's less the perfect cell's, with its electrons exchanged at the valence band's top and no reservoir for its atoms. Its nearest atoms are in Å from its middle. An atom's moment is the spin in its share of the cell, which can be a neighbour's dangling bond's. A small v is a vacancy.", "notes_with_values_in_HSE06_unless_they_name_another_method": ["Some of these results are doubtful; see the notes after them."], "band_gap_eV": {"HSE06": 5.78, "PBE0": 6.54, "r2SCAN": 4.99}, "binding_energies": {"at_fixed_charge": [{"reaction": "Si_N(+2) + O_i(+1) → Si_N–O_i(+3)", "doubt": "Undecided, since in HSE06 it would move by +0.3 eV with the rearranged states that aren't counted.", "binding_eV": {"HSE06": 4.65, "PBE0": 4.66, "r2SCAN": 4.53, "r2SCAN_in_the_large_cell": 4.51}}, {"reaction": "Si_N(+1) + O_i(0) → Si_N–O_i(+1)", "doubt": "Undecided, since in HSE06 it would move by +0.3 eV with the rearranged states that aren't counted.", "binding_eV": {"HSE06": 2.87, "PBE0": 2.88, "r2SCAN": 3.01, "r2SCAN_in_the_large_cell": 2.91}}, {"reaction": "Si_N(+1) + O_i(-2) → Si_N–O_i(-1)", "binding_eV": {"HSE06": 3.25, "PBE0": 3.26, "r2SCAN": 3.23, "r2SCAN_in_the_large_cell": 3.07}}, {"reaction": "Si_N(-1) + O_i(-2) → Si_N–O_i(-3)", "binding_eV": {"HSE06": -0.01, "PBE0": -0.03, "r2SCAN": -0.06, "r2SCAN_in_the_large_cell": -0.14}}], "by_fermi_level_in_HSE06": [{"fermi_level": "the valence band's top", "reaction": "Si_N(+2) + O_i(+1) → Si_N–O_i(+3)", "binding_eV": {"HSE06": 4.65}}, {"fermi_level": "mid-gap", "reaction": "Si_N(+1) + O_i(-2) → Si_N–O_i(-1)", "binding_eV": {"HSE06": 3.25}}, {"fermi_level": "the conduction band's bottom", "reaction": "Si_N(-1) + O_i(-2) → Si_N–O_i(-3)", "binding_eV": {"HSE06": -0.01}}], "between_neutral_defects_in_HSE06": {"binding_eV": {"HSE06": 4.14}, "with_their_carriers_in_the_crystal": []}}, "stable_charges_in_HSE06": [3, 1, -1, -3], "charge_transition_levels": [{"transition": "(+3/+1)", "above_valence_band_eV": {"HSE06": 1.04, "PBE0": 1.42, "r2SCAN": 0.36, "r2SCAN_in_the_large_cell": 0.42}, "below_conduction_band_in_HSE06_eV": 4.74}, {"transition": "(+1/-1)", "above_valence_band_eV": {"HSE06": 2.29, "PBE0": 2.67, "r2SCAN": 1.67, "r2SCAN_in_the_large_cell": 1.68}, "below_conduction_band_in_HSE06_eV": 3.49}, {"transition": "(-1/-3)", "above_valence_band_eV": {"HSE06": 4.87, "PBE0": 5.26, "r2SCAN": 4.21, "r2SCAN_in_the_large_cell": 4.18}, "below_conduction_band_in_HSE06_eV": 0.91}], "levels_of_metastable_charges_between": [{"transition": "(+3/+2)", "above_valence_band_eV": {"HSE06": 1.24, "r2SCAN": 0.44}, "below_conduction_band_in_HSE06_eV": 4.53}, {"transition": "(+2/+1)", "above_valence_band_eV": {"HSE06": 0.84, "r2SCAN": 0.29}, "below_conduction_band_in_HSE06_eV": 4.94}, {"transition": "(+1/0)", "above_valence_band_eV": {"HSE06": 2.41, "r2SCAN": 1.77}, "below_conduction_band_in_HSE06_eV": 3.37}, {"transition": "(0/-1)", "above_valence_band_eV": {"HSE06": 2.16, "r2SCAN": 1.56}, "below_conduction_band_in_HSE06_eV": 3.61}, {"transition": "(-1/-2)", "above_valence_band_eV": {"HSE06": 5.6, "r2SCAN": 4.86}, "below_conduction_band_in_HSE06_eV": 0.18}, {"transition": "(-2/-3)", "above_valence_band_eV": {"HSE06": 4.14, "r2SCAN": 3.56}, "below_conduction_band_in_HSE06_eV": 1.64}], "parts_alone": {"Si_N": {"stable_charges_in_HSE06": [2, 1, -1], "charge_transition_levels": [{"transition": "(+2/+1)", "above_valence_band_eV": {"HSE06": 0.22, "PBE0": 0.59, "r2SCAN": -0.24, "r2SCAN_in_the_large_cell": -0.23}, "below_conduction_band_in_HSE06_eV": 5.55}, {"transition": "(+1/-1)", "above_valence_band_eV": {"HSE06": 3.23, "PBE0": 3.62, "r2SCAN": 2.57, "r2SCAN_in_the_large_cell": 2.58}, "below_conduction_band_in_HSE06_eV": 2.54}], "levels_of_metastable_charges_between": [{"transition": "(+1/0)", "above_valence_band_eV": {"HSE06": 3.68, "PBE0": 4.06, "r2SCAN": 2.96, "r2SCAN_in_the_large_cell": 2.99}, "below_conduction_band_in_HSE06_eV": 2.1}, {"transition": "(0/-1)", "above_valence_band_eV": {"HSE06": 2.79, "PBE0": 3.18, "r2SCAN": 2.18, "r2SCAN_in_the_large_cell": 2.16}, "below_conduction_band_in_HSE06_eV": 2.99}]}, "O_i": {"stable_charges_in_HSE06": [1, 0, -2], "charge_transition_levels": [{"transition": "(+1/0)", "above_valence_band_eV": {"HSE06": 0.08, "PBE0": 0.46, "r2SCAN": -0.55, "r2SCAN_in_the_large_cell": -0.53}, "below_conduction_band_in_HSE06_eV": 5.7}, {"transition": "(0/-2)", "above_valence_band_eV": {"HSE06": 2.48, "PBE0": 2.86, "r2SCAN": 1.78, "r2SCAN_in_the_large_cell": 1.76}, "below_conduction_band_in_HSE06_eV": 3.3}], "levels_of_metastable_charges_between": [{"transition": "(0/-1)", "above_valence_band_eV": {"HSE06": 2.54, "PBE0": 2.92, "r2SCAN": 1.73, "r2SCAN_in_the_large_cell": 1.73}, "below_conduction_band_in_HSE06_eV": 3.24}, {"transition": "(-1/-2)", "above_valence_band_eV": {"HSE06": 2.41, "PBE0": 2.8, "r2SCAN": 1.82, "r2SCAN_in_the_large_cell": 1.79}, "below_conduction_band_in_HSE06_eV": 3.36}]}}, "states": [{"method": "HSE06", "charge": 3, "stable_for_fermi_levels_eV": [0.0, 1.04], "net_spin_μB": 0, "structure": "One Si lies between the sites, with 3 N at 1.67 to 1.85 Å and 2 Si at 2.12 to 2.44 Å. One Si lies between the sites, with 1 O at 1.59 Å, 2 N at 1.75 to 2.01 Å and 1 Si at 2.12 Å. One O lies 0.97 Å from a 3-fold site of N, with 2 Si at 1.59 to 1.65 Å. A 4-fold site of Si is empty, 1.13 Å from the Si, 1.39 Å from the Si and 2.44 Å from the O. Of the host's other atoms, these have drawn together: Si–N from 3.11 to 1.93 Å.", "energy_eV": {"HSE06": -816.109}, "of_which_Kumagai_Oba_correction_eV": 2.18, "nearest_atoms": ["Si -1.16 0.13 0.86", "Si 0.76 -0.28 0.08", "O 0.59 -0.46 -1.50", "Si -0.06 0.65 -2.53", "N -1.78 1.67 0.65", "N -0.35 -0.44 2.27", "N 1.40 1.30 0.48", "N -2.80 -0.68 0.61", "N 0.92 -2.23 0.50", "Si 0.06 -2.92 -0.98"], "next_state_found": {"method": "HSE06", "higher_by_eV": {"HSE06": 0.05}, "net_spin_μB": 0, "structure": "One Si lies between the sites, with 3 N at 1.66 to 1.82 Å and 2 Si at 2.11 to 2.42 Å. One Si lies between the sites, with 1 O at 1.71 Å, 2 N at 1.71 to 1.92 Å and 1 Si at 2.11 Å. One O lies 0.79 Å from a 3-fold site of N, with 3 Si at 1.71 to 1.79 Å. A 4-fold site of Si is empty, 1.17 Å from the Si, 1.29 Å from the Si and 2.35 Å from the O."}}, {"method": "HSE06", "charge": 2, "stable_for_fermi_levels_eV": null, "net_spin_μB": 1, "structure": "One Si lies between the sites, with 3 N at 1.68 to 1.90 Å and 2 Si at 2.19 to 2.49 Å. One Si lies between the sites, with 1 N at 1.75 Å, 1 O at 1.80 Å and 1 Si at 2.19 Å. One O lies 0.71 Å from a 3-fold site of N, with 3 Si at 1.70 to 1.80 Å. A 4-fold site of Si is empty, 1.04 Å from the Si, 1.42 Å from the Si and 2.31 Å from the O. Its largest moments, in μB, are 0.56 on Si, 0.13 on N and 0.12 on N.", "energy_eV": {"HSE06": -814.868}, "of_which_Kumagai_Oba_correction_eV": 1.076}, {"method": "HSE06", "charge": 1, "stable_for_fermi_levels_eV": [1.04, 2.29], "net_spin_μB": 0, "structure": "One Si lies between the sites, with 1 O at 1.54 Å and 3 N at 1.73 to 1.85 Å. One Si lies 0.84 Å from a 3-fold site of N, with 2 N at 1.91 to 1.95 Å and 2 Si at 2.24 to 2.33 Å. One O lies between the sites, with 1 Si at 1.54 Å. A 4-fold site of Si is empty, 1.33 Å from the Si, 1.52 Å from the Si and 2.85 Å from the O.", "energy_eV": {"HSE06": -814.033}, "of_which_Kumagai_Oba_correction_eV": 0.323, "nearest_atoms": ["Si 0.04 -0.62 -0.28", "Si -0.05 2.05 0.50", "O 0.05 -2.13 -0.01", "N -0.75 0.33 1.10", "N 1.65 0.00 -0.23", "N -0.82 0.05 -1.64", "N 0.17 2.41 2.36", "Si -1.55 3.58 -0.17", "Si 1.92 3.07 -0.19", "Si -1.94 -3.41 -0.21"], "next_state_found": {"method": "HSE06", "higher_by_eV": {"HSE06": 0.06}, "net_spin_μB": 0, "structure": "One Si lies 0.77 Å from a 3-fold site of N, with 1 O at 1.59 Å, 1 N at 1.87 Å and 2 Si at 2.15 to 2.18 Å. One O lies between the sites, with 2 Si at 1.59 Å. Those two atoms are 1.59 Å apart."}}, {"method": "HSE06", "charge": 0, "stable_for_fermi_levels_eV": null, "net_spin_μB": 1, "structure": "One Si lies between the sites, with 2 N at 2.07 to 2.60 Å and 2 Si at 2.28 to 2.64 Å. One O lies 0.74 Å from a 3-fold site of N, with 2 Si at 1.63 to 1.65 Å. Those two atoms are 2.80 Å apart. Its largest moments, in μB, are 0.62 on Si.", "energy_eV": {"HSE06": -811.623}, "of_which_Kumagai_Oba_correction_eV": 0}, {"method": "HSE06", "charge": -1, "stable_for_fermi_levels_eV": [2.29, 4.87], "net_spin_μB": 0, "structure": "One O lies between the sites, with 2 Si at 1.63 to 1.80 Å. One Si lies 0.54 Å from a 3-fold site of N, with 1 O at 1.63 Å and 4 Si at 2.13 to 2.74 Å. Those two atoms are 1.63 Å apart.", "energy_eV": {"HSE06": -809.461}, "of_which_Kumagai_Oba_correction_eV": 0.093, "nearest_atoms": ["O 0.58 -0.58 0.00", "Si -0.58 0.58 0.00", "Si 2.15 0.29 0.00", "Si -2.58 -0.16 0.00", "Si 0.11 1.69 1.70", "Si 0.11 1.69 -1.70", "N 2.86 -1.34 0.00"], "next_state_found": {"method": "HSE06", "higher_by_eV": {"HSE06": 1.28}, "net_spin_μB": 0, "structure": "One Si lies between the sites, with 1 N at 2.05 Å and 2 Si at 2.19 to 2.29 Å. One O lies 0.94 Å from a 3-fold site of N, with 2 Si at 1.59 to 1.68 Å. Those two atoms are 2.86 Å apart."}}, {"method": "HSE06", "charge": -2, "stable_for_fermi_levels_eV": null, "net_spin_μB": 1, "structure": "One Si lies between the sites, with 4 Si at 2.24 to 2.70 Å, 1 O at 2.60 Å and 3 N at 2.72 to 2.83 Å. One O lies between the sites, with 3 Si at 1.73 to 1.94 Å and 1 N at 2.24 Å. A 3-fold site of N is empty, 1.58 Å from the Si and 1.16 Å from the O. Those two atoms are 2.60 Å apart. Its largest moments, in μB, are 0.42 on Si and 0.15 on Si.", "energy_eV": {"HSE06": -803.864}, "of_which_Kumagai_Oba_correction_eV": 0.549}, {"method": "HSE06", "charge": -3, "stable_for_fermi_levels_eV": [4.87, 5.78], "net_spin_μB": 0, "structure": "One Si lies between the sites, with 4 Si at 2.23 to 2.50 Å, 1 O at 2.69 Å and 3 N at 2.78 to 2.87 Å. One O lies between the sites, with 3 Si at 1.77 to 1.86 Å and 1 N at 2.23 Å. A 3-fold site of N is empty, 1.57 Å from the Si and 1.25 Å from the O. Those two atoms are 2.69 Å apart.", "energy_eV": {"HSE06": -799.727}, "of_which_Kumagai_Oba_correction_eV": 1.418, "nearest_atoms": ["Si 1.38 0.15 0.26", "O -1.19 -0.32 -0.40", "Si -0.17 1.02 -1.18", "Si -0.05 -1.57 0.10", "Si -0.05 1.16 1.64", "Si -2.77 -1.14 0.05", "N -1.60 -2.41 0.23", "N -3.33 -0.24 -1.40"], "next_state_found": {"method": "HSE06", "higher_by_eV": {"HSE06": 0.27}, "net_spin_μB": 0, "structure": "One Si lies between the sites, with 1 O at 1.61 Å, 2 N at 1.74 to 1.76 Å and 1 Si at 2.16 Å. One O lies between the sites, with 2 Si at 1.61 to 1.90 Å. One Si lies 0.73 Å from a 3-fold site of N, with 4 Si at 2.13 to 2.48 Å and 1 N at 2.37 Å. A 4-fold site of Si is empty, 1.27 Å from the Si, 2.85 Å from the O and 1.55 Å from the Si."}}, {"method": "HSE06", "charge": -4, "stable_for_fermi_levels_eV": null, "net_spin_μB": 1, "structure": "One Si lies between the sites, with 4 Si at 2.28 to 2.42 Å, 1 O at 2.86 Å and 4 N at 2.86 to 2.94 Å. One O lies between the sites, with 3 Si at 1.76 to 1.84 Å and 1 N at 2.22 Å. A 3-fold site of N is empty, 1.76 Å from the Si and 1.21 Å from the O. Those two atoms are 2.86 Å apart. Its largest moments, in μB, are 0.25 on Si, 0.10 on Si and 0.10 on Si.", "energy_eV": {"HSE06": -793.24}, "of_which_Kumagai_Oba_correction_eV": 2.654}, {"method": "HSE06", "charge": -5, "stable_for_fermi_levels_eV": null, "net_spin_μB": 0, "structure": "One Si lies between the sites, with 4 Si at 2.21 to 2.77 Å and 1 N at 2.84 Å. One O lies between the sites, with 3 Si at 1.75 to 1.91 Å and 2 N at 2.23 to 2.27 Å. A 3-fold site of N is empty, 1.35 Å from the Si and 1.63 Å from the O. Those two atoms are 2.95 Å apart. Of the host's other atoms, these have drawn together: Si–Si from 3.05 to 2.44 Å and Si–Si from 3.05 to 2.44 Å.", "energy_eV": {"HSE06": -787.274}, "of_which_Kumagai_Oba_correction_eV": 4.19}], "search": {"charges_tried": [-5, -4, -3, -2, -1, 0, 1, 2, 3, 4, 5], "r2SCAN_relaxations_in_the_small_cell": 762, "r2SCAN_relaxations_in_the_main_cell": 83, "HSE06_relaxations": 46}, "host_crystal": {"lattice": "relaxed in r²SCAN", "primitive_cell_Å": ["0.0000 0.0000 -2.9056", "3.8027 -6.5865 0.0000", "-7.6055 0.0000 0.0000"], "atoms_Å": ["Si -4.0126 -3.9121 -2.1792", "Si 0.2099 -2.6744 -0.7264", "Si 1.3817 -5.4311 -0.7264", "Si -5.1844 -1.1554 -2.1792", "Si -2.2112 -1.5190 -2.1792", "Si -1.5916 -5.0676 -0.7264", "N -3.8027 -2.1955 -2.1792", "N 0.0000 -4.3910 -0.7264", "N -2.4278 -4.6168 -2.1792", "N -1.3750 -1.9697 -0.7264", "N -4.8211 -4.4109 -0.7264", "N 1.0184 -2.1756 -2.1792", "N 1.4094 -6.3806 -2.1792", "N -5.2121 -0.2059 -0.7264"], "static_permittivity_in_r2SCAN_xx_yy_zz": [7.7, 7.7, 7.7], "supercells": {"small": {"atoms": 84, "nearest_image_Å": 9.6}, "main": {"atoms": 168, "nearest_image_Å": 13.2, "matrix": [[0, 2, 1], [0, 1, -1], [-4, -1, 0]], "k_point": [0.105, -0.188, -0.292]}, "large": {"atoms": 336, "nearest_image_Å": 16.3}}}, "notes_on_the_results": {"notes_with_values_in_HSE06_unless_they_name_another_method": ["Si_N–O_i(+3) is metastable: in r²SCAN the same atoms are 2.87 eV lower as another defect, which isn't counted and wasn't itself searched. There: One Si lies between the sites, with 3 N at 2.08 to 2.11 Å, 1 O at 2.27 Å and 1 Si at 2.67 Å. One O lies on a 3-fold site of N, with 2 Si at 1.70 Å. Those two atoms are 2.27 Å apart. Of the host's other atoms, these have drawn together: Si–Si from 3.00 to 2.46 Å and Si–N from 3.11 to 1.84 Å.", "Si_N–O_i(+3) is metastable: in HSE06 the same atoms are 0.58 eV lower as another defect, which isn't counted and wasn't itself searched. There: One O lies 0.69 Å from a 3-fold site of N, with 3 Si at 1.65 to 1.79 Å. One Si lies between the sites, with 1 O at 1.65 Å, 2 N at 1.75 to 1.85 Å and 2 Si at 2.19 to 2.41 Å. Those two atoms are 1.65 Å apart.", "Si_N–O_i(+3) has more of the host's atoms off their sites than at -1, so its further carriers may be held by the rearranged host as much as by the defect.", "Si_N–O_i(+1) is metastable: in r²SCAN the same atoms are 0.32 eV lower as another defect, which isn't counted and wasn't itself searched. There: One Si lies between the sites, with 3 N at 2.01 to 2.57 Å and 1 Si at 2.24 Å. One O lies 0.56 Å from a 3-fold site of N, with 2 Si at 1.66 to 1.68 Å. Those two atoms are 3.00 Å apart.", "Si_N–O_i(+1) is metastable: in HSE06 the same atoms are 0.35 eV lower as another defect, which isn't counted and wasn't itself searched. There: One Si lies between the sites, with 3 N at 2.00 to 2.56 Å and 1 Si at 2.24 Å. One O lies 0.57 Å from a 3-fold site of N, with 2 Si at 1.65 to 1.67 Å. Those two atoms are 2.99 Å apart.", "Si_N–O_i(+1) has more of the host's atoms off their sites than at -1, so its further carriers may be held by the rearranged host as much as by the defect.", "In r²SCAN, at some Fermi levels, the atoms of Si_N–O_i are lower as another defect of charge +3, which isn't counted. There: One Si lies between the sites, with 3 N at 2.08 to 2.11 Å, 1 O at 2.27 Å and 1 Si at 2.67 Å. One O lies on a 3-fold site of N, with 2 Si at 1.70 Å. Those two atoms are 2.27 Å apart. Of the host's other atoms, these have drawn together: Si–Si from 3.00 to 2.46 Å and Si–N from 3.11 to 1.84 Å.", "As the cell gives it, Si_N would also take the charge -3 within 0.3 eV of the conduction band. That isn't counted, as those electrons may be the host's own, and so may those of any level as near to that band.", "Si_N(-5) has a state in which atoms of the host have left their sites to take the further electrons, which isn't counted. It would lie under the more positive charges for a Fermi level above 5.75 eV.", "Si_N(+3) has a state in which atoms of the host have joined or left their sites to take the further holes, which isn't counted. It would lie under the less positive charges for a Fermi level below 0.23 eV.", "O_i(-2) has more of the host's atoms off their sites than at 0, so its further carriers may be held by the rearranged host as much as by the defect."]}, "run_times": ["search of many r²SCAN relaxations, four at a time, in the small cell, 16 runs (84 to 85 atoms): 503 to 1,934 s each on 16 vCPUs (AMD EPYC, Intel Xeon).", "r²SCAN relaxation, in the main cell, 84 runs: 33 to 218 s each on 8 vCPUs (AMD EPYC, Intel Xeon).", "HSE06 band edges, in the primitive cell (14 atoms): 13 s on 32 vCPUs (AMD EPYC).", "r²SCAN band edges, in the primitive cell, 2 runs (14 atoms): 4 to 16 s each on 32 vCPUs (AMD EPYC).", "HSE06 relaxation, in the main cell, 47 runs: 5 to 16 s each on one H100.", "r²SCAN relaxation, in the large cell: 35 s on 32 vCPUs (AMD EPYC).", "r²SCAN relaxation, in the large cell, 4 runs: 5 to 6 s each on one H100.", "PBE0 relaxation, in the main cell, 5 runs: 5 s each on one H100.", "PBE0 band edges, in the primitive cell (14 atoms): 11 s on 32 vCPUs (AMD EPYC)."]}